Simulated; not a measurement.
{"formula": "V6AlSb", "space_group": "Amm2", "property": "orbital make-up of the electronic states", "method": {"name": "r²SCAN, with Löwdin's projections of the states", "program": "our DFT code", "known_error": "In our tests on 61 crystals, our DFT code and VASP agreed within 0.05 eV on a centre and 1 point on a share nine times in ten, but another choice of orbitals often changes a share by 10 to 60% of itself, and typically moves a centre by 0.1 eV, or by 0.3 for an early metal's d and 0.7 for a metal's p."}, "notes": ["Our DFT code projects the states on free atoms' orbitals, made orthogonal by Löwdin's method, and our own script averages over energy, so counts and shares are approximate.", "A shell's centre is the mean energy of the middle 80% of its filled states, over all its element's atoms, and its marks are the means around their 10% and 90% points. Its count includes its share of the bonds, so a formally empty shell has one too.", "Energies are from the Fermi level, and states are counted down to −17 eV. A shell may have gaps between its marks, so its centre is a mean and needn't be a level. Weight in a distant band can pull a mark far out, and the centre too.", "Densities of states are of both spins, and are converged to about 5%, except beside narrow peaks and in dips. Those at the Fermi level are averaged over about 0.1 eV, so beside a steep edge they take in its tail.", "The rest of the states lies in shells that aren't named, such as most elements' outer s, or in no orbital, as between the atoms. Most metals' empty p shells aren't projected on, so their neighbours' counts and shares take in part of that weight.", "These states are calculated without spin–orbit coupling, which would split Sb 5p."], "caution": "The crystal's structure or ground state is in some doubt; see the notes after the results.", "values": {"filled_shells": {"V 3d": {"electrons_per_atom": 4.0, "centre_eV": -1.62, "lower_mark_eV": -3.7, "upper_mark_eV": -0.5}, "Al 3p": {"electrons_per_atom": 2.6, "centre_eV": -2.79, "lower_mark_eV": -5.6, "upper_mark_eV": -0.9}, "Sb 5s": {"electrons_per_atom": 1.5, "centre_eV": -11.1, "lower_mark_eV": -11.6, "upper_mark_eV": -7.4}, "Sb 5p": {"electrons_per_atom": 3.7, "centre_eV": -4.59, "lower_mark_eV": -6.4, "upper_mark_eV": -2.1}}, "states_at_the_fermi_level_per_eV_per_atom": 0.5, "mean_states_per_eV_per_atom_in_ranges_from_the_fermi_level": {"−1.5 to 0 eV": 1.18, "−0.3 to 0 eV": 0.56, "0 to 0.3 eV": 0.71, "0 to 1.5 eV": 0.94}, "shares_at_the_fermi_level_percent": {"V 3d": 91, "Al 3p": 3, "Sb 5p": 1, "the rest": 5}, "states_at_the_fermi_level_per_eV_per_atom_of_its_element": {"V 3d": 0.61, "Al 3p": 0.12, "Sb 5s": 0.004, "Sb 5p": 0.048}}, "structure": {"cell": {"a": 4.36, "b": 5.878, "c": 9.014}, "sites": [["V", "2a", 0, 0, 0], ["V", "2b", 0.5, 0, 0.2641], ["V", "4d", 0, 0.23, 0.2309], ["V", "4e", 0.5, 0.2486, 0.0308], ["Al", "2a", 0, 0, 0.4788], ["Sb", "2b", 0.5, 0, 0.7845]], "relaxed_in": "r²SCAN", "starting_structure": "a calculated one from the Alexandria database"}, "ground_state": {"method": "r²SCAN", "program": "our DFT code", "energy_above_hull_meV_per_atom": 93, "magnetic_order": "ferrimagnetic", "kind_of_order_is_decided_in_this_method": false}, "notes_on_the_results": {"notes": ["Within 1.5 eV of the Fermi level the density of states, per eV and atom and averaged over about 0.1 eV, is highest (1.77) at −0.95 eV. It stays above half of that from −1.78 to −0.33 eV, which reaches beyond those 1.5 eV. Within 1.5 eV of the Fermi level it is lowest (0.48) at −0.05 eV.", "The remaining notes are on the crystal's structure and ground state.", "Another structure of this formula, one from the Materials Project in space group Pm-3, lies 30 meV per atom below the crystal.", "The magnetic order is undecided, since the lowest states are too close to rank with confidence. DFT often gives a metal weak moments that the real one lacks, so this one's may not be real."]}, "run_times": {"this_property": ["Our DFT code, r²SCAN single point with density of states (8 atoms, 392 k-points, 2,535-point k-mesh for the density of states, spin-polarised): 2.4 min on 16 vCPUs (Intel Xeon)."]}}